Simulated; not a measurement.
{"subject": "β-Ga₂O₃ with As on 4.17% of the Ga sites (1.6×10²¹ cm⁻³)", "series": ["Dopants on 4.17% of the Ga sites of β-Ga₂O₃ (1.6×10²¹ cm⁻³)", "As on Ga in β-Ga₂O₃"], "host": {"name": "β-Ga₂O₃", "space_group": "C2/m", "conventional_vectors_ang": {"a": [12.256, 0.0, 0.005], "b": [0.0, 3.04, 0.0], "c": [-1.389, 0.0, 5.641]}, "about": "Its lattice was relaxed beforehand in our DFT code, with r²SCAN.", "conduction_edge_at": "Γ", "valence_edge_at": "a point 0.70 Å⁻¹ from Γ"}, "cell": {"about": "One neutral dopant in a periodic cell with the undoped lattice, so the dopants form an ordered array, all of them substitutional, with no pairs, clusters or compensating defects. It doesn't show whether so much can be dissolved, or how much of it would be active in a real sample. In particular, one neutral dopant can't form a negative DX centre by taking another's electron.", "formula": "Ga23O36As", "nearest_dopants_apart_ang": 8.7, "vectors_ang": [[4.74, 4.56, 5.643], [-4.74, 4.56, -5.643], [-7.517, 4.56, 5.638]]}, "structure": {"method": "r²SCAN in VASP 6.6.1 (our patched build), on a k-mesh of 3×3×3, through Γ, with our own optimiser. PBEsol first relaxed 12 starts with no symmetry in a cell of 60 atoms: the dopant on each of the 2 distinct sites, and on the best one or two, with its neighbours moved out or in, with a bond broken in either of two ways, and shaken. r²SCAN then relaxed the lowest few there, each with the symmetry that it nearly had, and the best once more with no symmetry and a bond stretched. That search was repeated in a cell of 30 atoms, where free electrons cost more, and its best form, if new, was tried too. A form with less symmetry is taken only if it's lower by about 0.03 eV. In r²SCAN, a dopant whose valence differs from the replaced atom's began with a moment, and unless one is given lost it, or was lower without it. A hybrid's own relaxation, which wasn't run, might trap a carrier that this leaves free.", "known_error": "The search can miss a lower form for a dopant with two or more spare electrons. ", "site": "Ga 4i, beside 6 O", "point_group": "m", "keeps_the_site's_symmetry": true, "dopant's_move_ang": 0.1, "bonds_ang": ["O 1.937", "O 1.937", "O 1.967", "O 2.232", "O 2.323", "O 2.323"], "the_replaced_atom's_bonds_ang": ["O 1.938", "O 1.945", "O 1.945", "O 2.012", "O 2.073", "O 2.073"], "atoms_near_the_dopant_ang": ["As 0.000 0.000 0.000", "O -0.400 1.528 1.121", "O -0.400 -1.528 1.121", "O 1.933 0.000 0.364", "O -2.075 0.000 -0.821", "O 0.098 1.724 -1.555", "O 0.098 -1.724 -1.555", "Ga -0.046 3.068 -0.111", "Ga -0.046 -3.068 -0.111", "Ga -1.779 1.518 -2.153", "Ga -1.779 -1.518 -2.153", "Ga 0.063 1.530 2.912", "Ga 0.063 -1.530 2.912", "Ga 2.899 -1.551 0.565", "Ga 2.899 1.551 0.565", "O 1.036 0.000 3.174", "Ga -3.339 0.000 0.529", "O 2.397 0.000 -2.465", "Ga 1.438 1.542 -2.805", "Ga 1.437 -1.542 -2.805", "O 1.862 -3.041 0.263", "O 1.863 3.041 0.263", "O -1.384 0.000 -3.316", "O -2.790 0.000 2.287", "O -1.968 -3.050 -0.743", "O -1.968 3.050 -0.743"], "other_forms": [{"energy_over_it_eV": 0.22, "site": "Ga 4i, beside 4 O", "point_group": "m", "keeps_the_site's_symmetry": true, "dopant's_move_ang": 0.27, "bonds_ang": ["O 1.823", "O 1.866", "O 1.866", "O 2.165"]}, {"energy_over_it_eV": 0.22, "site": "Ga 4i, beside 4 O", "point_group": "1", "keeps_the_site's_symmetry": false, "dopant's_move_ang": 0.28, "bonds_ang": ["O 1.825", "O 1.860", "O 1.876", "O 2.158"]}], "notes": ["Another site or form lies close, and the other methods might prefer it."]}, "lattice_strain": {"method": "r²SCAN in VASP 6.6.1 (our patched build): the doped cell's stress, less the undoped cell's and corrected for the plane waves' cutoff and the forces left on its atoms, over the host's stiffness. This is the strain that would free the cell, to first order, averaged over the dopant's orientations. It includes the free carriers' own effect. The bands below are at the undoped lattice, and the gap's further change is the undoped host's under this strain, in r²SCAN.", "known_error": "Against measured lattices, for 17 dopants in Si, Ge, diamond, GaAs, GaSb and two oxides, the median error in the strain over the dopants' density was 0.25 Å³, or 9%, with every sign right, which passed our check. In those oxides, Nb's in SrTiO₃ was 1% too large, and Sn's in In₂O₃ 37% too small. It has no layered host.", "mean_linear_strain_percent": 0.463, "by_axis_percent": {"along a": 0.703, "along b": 0.417, "normal to a and b": 0.27}, "linear_strain_over_the_dopants'_density_ang3": 2.92, "gap's_further_change_eV": -0.108}, "bands": {"method": "Each method is a self-consistent run in VASP 6.6.1 (our patched build) on the structure above, with a Gaussian smearing of 0.08 eV and no spin–orbit coupling. Our own script unfolds its orbitals by projecting them on the host's Bloch states. A doped cell's band edge is where most of the weight of the host's edge state has gone, so the dopant's own states may lie in the gap beyond it. Where the dopant splits degenerate states, an edge or valley is the mean of those that fold onto one k-point of the cell. Changes are from the same cell with no dopant, and an edge's own shift is against the mean potential at the cores of the host's atoms beyond the dopant's neighbours. A share on an atom is that of the weight within all the atoms' spheres. Carriers count as free where over half of their orbital (or 35%, if that gives a whole number of them) lies on the host's few states nearest the edge, or nearly all on its nearest dozen, and the edge itself holds some. Two filled orbitals that share one such state evenly count as one. The plane waves reach 430 eV, with the PAW files As_GW, Ga_d_GW and O_GW. Levels are from the doped cell's valence edge, and their ranges are over the k-points that were run. The dopant's own are the states with over a quarter of their weight on it, within the energies that were looked at. For these levels, an edge that isn't well defined is taken as the undoped cell's, aligned by the potential at the cores, or, in a cell with no free carriers or partly filled band, as its lowest empty level, if that is higher.", "known_error": "Which of a dopant's carriers are bound, and its own levels, weren't checked against measurements, and one dopant in a cell can't be a mixture of charge states. Mo on 6.25% of In₂O₃'s In sites has no free electrons here in HSE06, though measured Mo-doped films have 2 to 5×10²⁰ cm⁻³. In our tests on F in ZnO and Al in Si, a cutoff of 620 eV with finer grids moved the meta-GGAs' change of gap, Fermi level and mass by at most 1%. For Al in 54 atoms of Si, a finer k-mesh moved HSE06's by 3%, 1% and under 1%. The array's shape matters. For 147 dopants in two shapes of cell, scaled to one concentration, r²SCAN's change of gap differed by a median of 0.012 eV (28% of it), and for one in ten by over 0.04 eV, or more than its own size. ", "HSE06, a screened hybrid": {"k_mesh": "2×2×2, shifted off Γ", "spin": "It was run without spin.", "outcome": "It gives no free carriers.", "undoped_gap_eV": 4.149, "conduction_edge": {"note": "It isn't well defined, since the dopant spreads its weight over levels that lie well apart.", "split_between": [{"shift_eV": -2.444, "weight_percent": 19}, {"shift_eV": 0.359, "weight_percent": 79}]}, "valence_edge": {"shift_eV": -0.037, "weight_kept_percent": 94, "on_the_dopant_percent": 0.0, "split_between": [{"shift_eV": -0.066, "weight_percent": 25}, {"shift_eV": -0.024, "weight_percent": 68}]}, "gap_between_the_cell's_filled_and_empty_bands_at_the_k_points_run_eV": 2.476, "conduction_band_at_the_level_that_one_electron_for_each_dopant_would_reach": {"slope_over_the_undoped_band's": 0.95, "with_only_the_seven_nearest_put_down_to_the_array": 0.93, "with_the_array's_own_slowing": 0.87, "weight_kept_percent": 89, "on_the_dopant_percent": 1.9, "mostly_in_its_shell": "p", "on_the_replaced_atom_when_undoped_percent": 2.1}, "impurity_bands_in_the_gap": [{"range_at_its_few_k_points_eV": [1.74, 2.07], "on_the_dopant_percent": 30, "on_its_neighbours_percent": 57, "can_hold_electrons": 2}], "dopant's_own_levels": [{"shell": "s", "range_at_its_few_k_points_eV": [1.97, 2.07], "on_the_dopant_percent": 30}], "energies_looked_at_eV": [-1.1, 8.0], "notes": ["Its k-mesh is too coarse to give a wide band's mean level or filling, and may part one such band into several entries."]}, "r²SCAN, a meta-GGA": {"k_mesh": "4×4×4, shifted off Γ", "spin": "It was run without spin.", "outcome": "It gives no free carriers.", "undoped_gap_eV": 2.964, "conduction_edge": {"note": "It isn't well defined, since the dopant spreads its weight over levels that lie well apart.", "split_between": [{"shift_eV": -1.615, "weight_percent": 26}, {"shift_eV": 0.399, "weight_percent": 72}]}, "valence_edge": {"shift_eV": -0.037, "weight_kept_percent": 94, "on_the_dopant_percent": 0.0}, "gap_between_the_cell's_filled_and_empty_bands_at_the_k_points_run_eV": 1.607, "conduction_band_at_the_level_that_one_electron_for_each_dopant_would_reach": {"slope_over_the_undoped_band's": 0.95, "with_only_the_seven_nearest_put_down_to_the_array": 0.93, "with_the_array's_own_slowing": 0.86, "weight_kept_percent": 88, "on_the_dopant_percent": 1.9, "mostly_in_its_shell": "p", "on_the_replaced_atom_when_undoped_percent": 2.0}, "impurity_bands_in_the_gap": [{"mean_eV": 1.69, "range_eV": [1.39, 1.79], "filled_percent": 100, "on_the_dopant_percent": 28, "on_its_neighbours_percent": 57, "can_hold_electrons": 2}], "dopant's_own_levels": [{"shell": "s", "lies": "in the gap", "mean_eV": 1.69, "range_eV": [1.49, 1.79], "filled_percent": 100, "on_the_dopant_percent": 28}], "energies_looked_at_eV": [-1.1, 6.9]}, "TASK, a meta-GGA made for band gaps": {"k_mesh": "4×4×4, shifted off Γ", "spin": "It was run without spin.", "outcome": "It gives no free carriers.", "undoped_gap_eV": 4.058, "conduction_edge": {"note": "It isn't well defined, since the dopant spreads its weight over levels that lie well apart.", "split_between": [{"shift_eV": -2.377, "weight_percent": 18}, {"shift_eV": 0.323, "weight_percent": 80}]}, "valence_edge": {"shift_eV": -0.036, "weight_kept_percent": 93, "on_the_dopant_percent": 0.1, "split_between": [{"shift_eV": -0.072, "weight_percent": 12}, {"shift_eV": -0.029, "weight_percent": 81}]}, "gap_between_the_cell's_filled_and_empty_bands_at_the_k_points_run_eV": 2.373, "conduction_band_at_the_level_that_one_electron_for_each_dopant_would_reach": {"slope_over_the_undoped_band's": 0.95, "with_only_the_seven_nearest_put_down_to_the_array": 0.94, "with_the_array's_own_slowing": 0.87, "weight_kept_percent": 89, "on_the_dopant_percent": 1.8, "mostly_in_its_shell": "p", "on_the_replaced_atom_when_undoped_percent": 2.1}, "impurity_bands_in_the_gap": [{"mean_eV": 1.95, "range_eV": [1.72, 2.04], "filled_percent": 100, "on_the_dopant_percent": 29, "on_its_neighbours_percent": 59, "can_hold_electrons": 2}], "dopant's_own_levels": [{"shell": "s", "lies": "in the gap", "mean_eV": 1.95, "range_eV": [1.79, 2.04], "filled_percent": 100, "on_the_dopant_percent": 29}], "energies_looked_at_eV": [-1.1, 7.9]}, "LAK, a meta-GGA made for gaps and bonding": {"k_mesh": "4×4×4, shifted off Γ", "spin": "It was run without spin.", "outcome": "It gives no free carriers.", "undoped_gap_eV": 3.243, "conduction_edge": {"note": "It isn't well defined, since the dopant spreads its weight over levels that lie well apart.", "split_between": [{"shift_eV": -1.74, "weight_percent": 25}, {"shift_eV": 0.389, "weight_percent": 74}]}, "valence_edge": {"shift_eV": -0.037, "weight_kept_percent": 94, "on_the_dopant_percent": 0.1, "split_between": [{"shift_eV": -0.069, "weight_percent": 16}, {"shift_eV": -0.028, "weight_percent": 77}]}, "gap_between_the_cell's_filled_and_empty_bands_at_the_k_points_run_eV": 1.744, "conduction_band_at_the_level_that_one_electron_for_each_dopant_would_reach": {"slope_over_the_undoped_band's": 0.95, "with_only_the_seven_nearest_put_down_to_the_array": 0.93, "with_the_array's_own_slowing": 0.86, "weight_kept_percent": 88, "on_the_dopant_percent": 2.0, "mostly_in_its_shell": "p", "on_the_replaced_atom_when_undoped_percent": 2.1}, "impurity_bands_in_the_gap": [{"mean_eV": 1.83, "range_eV": [1.54, 1.93], "filled_percent": 100, "on_the_dopant_percent": 29, "on_its_neighbours_percent": 57, "can_hold_electrons": 2}], "dopant's_own_levels": [{"shell": "s", "lies": "in the gap", "mean_eV": 1.83, "range_eV": [1.63, 1.93], "filled_percent": 100, "on_the_dopant_percent": 29}], "energies_looked_at_eV": [-1.1, 7.2]}, "agreement": "The methods agree on the number of free carriers."}, "run_times": ["PBEsol relaxation of a doped cell in VASP, 24 runs (30 to 60 atoms): 51 to 690 s each on 8 vCPUs (AMD EPYC, Intel Xeon).", "r²SCAN relaxation of a doped cell in VASP, 9 runs (30 to 60 atoms): 618 to 3,891 s each on 32 vCPUs (AMD EPYC, Intel Xeon).", "r²SCAN relaxation of a doped cell in VASP, 2 runs (30 atoms): 1,636 to 1,684 s each on 16 vCPUs (AMD EPYC, Intel Xeon).", "r²SCAN bands of the doped cell in VASP (60 atoms): 847 s on 32 vCPUs (AMD EPYC).", "r²SCAN stress of the doped cell in VASP (60 atoms): 1,020 s on 32 vCPUs (AMD EPYC).", "r²SCAN stress of the undoped cell in VASP (60 atoms): 1,383 s on 32 vCPUs (AMD EPYC).", "r²SCAN bands of the undoped cell in VASP (60 atoms): 1,016 s on 32 vCPUs (AMD EPYC).", "TASK bands of the doped cell in VASP (60 atoms): 934 s on 32 vCPUs (AMD EPYC).", "TASK bands of the undoped cell in VASP (60 atoms): 1,125 s on 32 vCPUs (AMD EPYC).", "LAK bands of the doped cell in VASP (60 atoms): 947 s on 32 vCPUs (AMD EPYC).", "LAK bands of the undoped cell in VASP (60 atoms): 1,066 s on 32 vCPUs (AMD EPYC).", "HSE06 bands of the doped cell in VASP (60 atoms): 5,106 s on 32 vCPUs (Intel Xeon).", "HSE06 bands of the undoped cell in VASP (60 atoms): 4,177 s on 32 vCPUs (AMD EPYC)."]}